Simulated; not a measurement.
{"material": "amorphous Hf₅₀Al₂₆Zr₁₅La₉ oxynitride with 31% N", "nominal_atomic_percent": {"Al": 10.08, "Hf": 19.38, "La": 3.49, "N": 18.98, "O": 42.26, "Zr": 5.81}, "how_its_cells_were_made": "The learned potential PET-MAD-S 1.6 cooled 6 melts of about 102 atoms (starting temperature 4100 to 4500 K) at 90 to 280 K/ps, with its pressure corrected to DFT's, to 45% of their starting temperature, and then to 300 K in a few ps. VASP, in r²SCAN+rVV10 without spin, then relaxed each glass's atoms and volume at 0 K. Springs kept the hot anions from pairing. So fast a quench leaves more disorder than a real glass has, and the composition may really crystallise or unmix.", "cell": "Number 4 of 6. One cell's values scatter about the glass's.", "atoms_in_the_cell": {"Al": 10, "Hf": 19, "La": 3, "N": 19, "O": 41, "Zr": 6}, "structure": {"method": "A learned potential's quench, last relaxed in r²SCAN+rVV10 by our DFT code.", "cubic_cell_side_angstrom": 10.708, "positions_angstrom": {"Al": [[7.49, 4.12, 9.12], [7.82, 1.06, 10.33], [9.53, 4.87, 7.27], [8.42, 7.35, 2.09], [4.52, 3.88, 6.45], [6.39, 0.88, 2.29], [10.02, 9.87, 7.35], [0.16, 5.87, 1.15], [9.62, 2.22, 8.07], [7.94, 9.26, 4.58]], "Hf": [[9.78, 7.16, 5.49], [5.7, 8.98, 0.31], [2.98, 7.82, 1.43], [9.73, 7.01, 9.27], [5.7, 6.46, 2.35], [1.81, 7.51, 6.78], [10.49, 10.19, 10.52], [4.89, 7.91, 5.05], [10.63, 3.01, 0.21], [4.43, 3.66, 0.35], [5.5, 1.04, 8.45], [1.82, 10.55, 5.35], [4.88, 0.43, 5.42], [4.43, 2.92, 3.43], [6.86, 5.63, 6.14], [9.7, 0.95, 2.87], [2.47, 9.23, 9.09], [9.98, 4.11, 3.84], [4.86, 6.24, 9.31]], "La": [[7.52, 3.73, 1.49], [7.66, 2.01, 5.58], [2.97, 0.69, 1.34]], "N": [[3.96, 7.34, 3.21], [3.5, 4.17, 4.76], [4.65, 2.06, 6.92], [8.93, 5.27, 5.49], [1.11, 9.4, 7.15], [10.36, 4.25, 1.85], [6.05, 4.67, 10.21], [2.88, 7.19, 8.54], [9.04, 7.97, 3.72], [8.29, 5.89, 8.36], [6.42, 10.63, 6.96], [3.05, 1.35, 4.41], [9.29, 9.1, 8.94], [4.72, 7.06, 0.59], [0.19, 6.37, 7.47], [0.95, 7.54, 4.79], [1.4, 6.71, 2.17], [8.06, 1.13, 1.42], [5.85, 1.45, 4.0]], "O": [[3.71, 10.65, 8.32], [5.27, 5.18, 7.48], [6.13, 3.9, 5.47], [1.59, 1.36, 6.69], [8.82, 8.89, 6.24], [8.43, 0.15, 4.17], [6.95, 8.15, 1.63], [3.63, 9.36, 0.03], [6.33, 7.61, 6.6], [3.08, 2.97, 1.87], [0.35, 10.35, 4.05], [9.53, 7.02, 0.76], [3.37, 6.7, 5.77], [7.71, 5.78, 2.42], [4.08, 2.0, 9.89], [9.94, 9.74, 1.69], [0.03, 3.6, 7.72], [0.17, 2.35, 4.22], [8.29, 3.38, 7.57], [2.72, 3.78, 7.32], [0.34, 1.31, 1.23], [5.13, 4.57, 2.24], [6.17, 9.37, 4.49], [1.49, 0.34, 9.66], [9.52, 0.83, 7.02], [6.77, 10.38, 9.77], [6.13, 6.41, 4.43], [3.32, 4.96, 9.95], [3.56, 9.49, 5.5], [5.54, 2.26, 1.5], [2.15, 9.44, 2.34], [0.97, 8.58, 10.38], [8.88, 3.73, 10.23], [5.91, 8.03, 9.15], [1.53, 3.08, 9.74], [9.56, 1.32, 9.66], [0.39, 5.53, 10.14], [5.27, 10.37, 1.69], [0.93, 4.76, 4.78], [6.91, 2.23, 9.36], [8.53, 2.77, 3.53]], "Zr": [[2.47, 6.0, 4.06], [1.72, 5.01, 8.68], [1.89, 2.97, 5.35], [0.39, 8.56, 2.98], [7.19, 9.0, 7.91], [2.58, 1.8, 8.42]]}}, "density": {"method": "The volume that VASP's r²SCAN+rVV10 gave after the learned potential's quench.", "known_error": "It was 4% from the measured density (root mean square) in 45 oxide glasses and dense films.", "g_per_cm3": 7.5}, "thermal_conductivity": {"method": "Calculated by the harmonic theory of Allen and Feldman, in r²SCAN+rVV10 without spin, by our plane-wave PAW DFT code. That relaxed the cell's atoms again at its volume, to 0.003 eV/Å, and found its force constants by perturbation theory, at 500 eV and Γ. They were interpolated to 4×4×4 wavevectors, with the long-ranged forces of the Born charges. A mode's diffusivity sums its couplings to the others by the heat flux, and we gave that sum's delta function a Gaussian's standard deviation of 1.2 meV, which is four spacings of the lower half of the modes. The modes have Bose–Einstein statistics, and the structure is frozen at every temperature. Anharmonicity, the long free paths of sound waves, any electrons' heat and a film's interfaces are left out.", "known_error": "It usually reads low, and it failed its check on films. For about 55 bulk oxide glasses at room temperature, it gave a median 0.8 of the measured value, and 0.65 to 1.1 for eight in ten. About a quarter of those were measured as diffusivities, which we multiplied by our own heat capacities. For 19 oxide and nitride films the median was 0.8 too, but that range was 0.5 to 1.6, and it predicted the changes between one laboratory's films no better than assuming none. In–Zn and In–Ga–Zn oxides read 0.45 to 0.75, and no oxide of Hf or Zr could be checked. Other temperatures are nearly unchecked, and the cold values can be much lower still, as Si₃N₄'s was at 100 K.", "at_300_k_w_per_m_k": 0.796, "along_x_y_and_z_at_300_k_w_per_m_k": [0.748, 0.87, 0.769], "by_temperature_w_per_m_k": {"100 K": 0.37, "150 K": 0.522, "200 K": 0.641, "250 K": 0.73, "300 K": 0.796, "400 K": 0.879, "500 K": 0.925, "600 K": 0.954}}, "dielectric_response": {"method": "Perturbation theory in r²SCAN+rVV10 by our DFT code, on a shifted 2×2×2 mesh, with the ions' part from the harmonic modes at Γ. One soft mode can dominate that part in a cell.", "known_error": "These weren't themselves checked against measurements. In 356 oxide cells both constants were a median 2% above those of a method in VASP, whose static constant erred by about 25% against measured oxides. That one was 1.6 to 1.8 times too high for five of nine films with much La or Zr, and only 0.4 to 0.6 of the four highest measured constants, those of Nb₂O₅, SrTa₂O₆, LaLuO₃ and a bismuth borate.", "electronic_dielectric_constant": 5.03, "static_dielectric_constant": 20.6, "mean_born_charges_e": {"Al": 2.95, "Hf": 4.74, "La": 4.28, "N": -3.03, "O": -2.56, "Zr": 4.97}}, "notes_on_the_results": {"remarks": ["1 of the 6 melts showed Bragg peaks at first, and ended amorphous only when cooled again, faster."]}, "run_times": ["r²SCAN+rVV10 relaxation, perturbation theory with a field and Allen–Feldman sums in our DFT code (98 atoms): 625 s on 16 vCPUs (AMD EPYC)."]}